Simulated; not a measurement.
{"formula": "Ca3La3Si4", "space_group": "Amm2", "property": "Bader charges", "method": {"name": "r²SCAN, with Bader's analysis of the density", "program": "our DFT code", "known_error": "In our tests on over 100 crystals, our DFT code's and VASP's mean charges of an element differed by 0.01 e in the median, and by about 0.3 e at most, in perchlorates, where our DFT code's match a calculation with all the electrons."}, "notes": ["Sites are numbered by element in the order of the structure's list, and are given only where an element's atoms differ by 0.05 e or more.", "A Bader charge is not an oxidation state: in a salt it's usually smaller, and in an alloy it also counts how the atoms share the space.", "Our own script averages the atoms' charges, and gives any maximum of the density on a bond between two like atoms of a non-metal or metalloid to those atoms.", "Electrons between the atoms, as in an electride, count as an atom's unless the density has a maximum there."], "caution": "Some of these results are doubtful; see the notes after them.", "values": {"mean_charges_e": {"Ca": 1.26, "La": null, "Si": -1.67}, "charges_of_unlike_sites_e": {"Ca1": 1.33, "Ca2": 1.23, "Si1": -1.7, "Si2": -1.63, "Si3": -1.68}, "mean_basin_volumes_Å3": {"Ca": 16.2, "La": 27.6, "Si": 33.6}, "electrons_outside_the_atoms_per_formula_unit": null}, "structure": {"cell": {"a": 4.535, "b": 10.972, "c": 11.002}, "sites": [["Ca", "2a", 0, 0, 0], ["Ca", "4e", 0.5, 0.2472, 0.0731], ["La", "2a", 0, 0, 0.6498], ["La", "4d", 0, 0.1771, 0.3234], ["Si", "2b", 0.5, 0, 0.2144], ["Si", "2b", 0.5, 0, 0.4342], ["Si", "4e", 0.5, 0.1107, 0.8228]], "relaxed_in": "r²SCAN", "starting_structure": "a calculated one from the Alexandria database"}, "ground_state": {"method": "r²SCAN", "program": "our DFT code", "energy_above_hull_meV_per_atom": 27, "magnetic_order": "none"}, "notes_on_the_results": {"notes": ["The density has maxima away from the nuclei, whose 0.55 electrons per formula unit belong to no atom.", "Some are so faint that a small change of the density could remove them. La has +1.15 e with them and about +1.04 without, so its charge is not settled.", "The basins leave out 3% of the cell, where the density is under 0.001 electrons per bohr³ or belongs to no atom."]}, "run_times": {"this_property": ["Our DFT code, r²SCAN single point with Bader charges (10 atoms, 350 k-points): 49 s on 4 vCPUs (AMD EPYC)."]}}